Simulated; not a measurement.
{"formula": "RbK3Ag2Bi2", "space_group": "Pm", "property": "spin–orbit splittings at the band edges", "method": {"name": "r²SCAN with spin–orbit coupling", "program": "dft", "known_error": "In our tests on 11 semiconductors with no atom heavier than tellurium, r²SCAN's split-off energies were typically 5% under the measured ones (in Carrier and Wei, arXiv:cond-mat/0403409), while its gaps are usually too narrow, and its spin splittings have had only one test against measurement (Sakano et al., arXiv:1205.3005)."}, "notes": ["The bands, and so the gap, were made self-consistent with spin–orbit coupling, with no atom moved.", "Coordinates of k are in the reciprocal axes of the conventional cell.", "The remaining notes are on the crystal's structure and ground state.", "The gap in r²SCAN+rVV10 is typically 20 to 30% too narrow, by our tests.", "With spin–orbit coupling a gap in r²SCAN+rVV10 is usually too narrow, so it needn't be nearer the real one than the gap without."], "structure": {"cell": {"a": 6.645, "b": 6.338, "c": 6.973, "beta": 103.54}, "sites": [["Rb", "1a", 0, 0, 0], ["K", "1a", 0.3536, 0, 0.6623], ["K", "1b", 0.065, 0.5, 0.3446], ["K", "1b", 0.7132, 0.5, 0.6816], ["Ag", "2c", 0.5366, 0.2503, 0.1728], ["Bi", "1a", 0.7977, 0, 0.4505], ["Bi", "1b", 0.2713, 0.5, 0.8982]], "relaxed_in": "r²SCAN+rVV10", "starting_structure": "a calculated one from the Open Quantum Materials Database"}, "values": {"r²SCAN_gap_without_the_coupling_eV": 1.22, "r²SCAN_gap_with_the_coupling_eV": 0.98, "valence_top_at": "near k = (0.1, 0.4, 0.31)", "conduction_bottom_at": "Γ", "valence_spin_splitting_meV": 28, "conduction_spin_splitting_meV": 0, "conduction_spin_splitting_coefficient_α_eV_Å": 0.18}, "ground_state": {"method": "r²SCAN+rVV10", "program": "dft", "energy_above_hull_meV_per_atom": 1, "magnetic_order": "none"}, "notes_on_the_results": {"notes": ["Without the coupling, neither edge is a threefold level that lies clear of the other bands, so no split-off energy is given.", "Spins at the valence edge: the band's two branches lie 28 meV apart. The edge is a valley away from the k-points at which time reversal makes them meet, so it has no linear coefficient. Of such points the band comes nearest to the edge at the zone-boundary point k = (0, 0.5, 0.5), 56 meV lower, near which its branches part by 2αk, with α of 0.71 eV Å roughly along [1 0 3], 0.61 along [0 1 0], and next to nothing at right angles to both.", "Spins at the conduction edge: the band's two branches lie within 1 meV of each other. Near Γ they part by 2αk, with a linear coefficient α of 0.18 eV Å roughly along [0 0 1], 0.05 along [0 1 0], and next to nothing at right angles to both. The spins keep mostly to one axis, along [0 1 0]. Their component along it makes up 93% of their squared length, with each direction of k weighted by its splitting squared. Rashba's pattern makes up 26% of the spins' squared length, with the same weights."]}, "run_times": {"this_property": ["r²SCAN single point, 2 runs (8 atoms): 12 s (36 k-points) and 31 s (150 k-points) on 4 vCPUs (Intel Xeon).", "r²SCAN single point with band energies (8 atoms, 36 k-points, bands at 100 k-points): 9 s on 16 vCPUs (AMD EPYC).", "r²SCAN single point with band energies (8 atoms, 36 k-points, bands at 16 k-points): 35 s on 4 vCPUs (Intel Xeon).", "r²SCAN+SOC single point with band energies (8 atoms, 36 k-points, with a search for the band edges over many further k-points): 39 s on 16 vCPUs (AMD EPYC).", "Together these used 18 vCPU-minutes."]}}